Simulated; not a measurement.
{"formula": "Sr8Cu8O17", "space_group": "C2/m", "property": "Bader charges", "method": {"name": "r²SCAN, with Bader's analysis of the density", "program": "our DFT code", "known_error": "In our tests on over 100 crystals, our DFT code's and VASP's mean charges of an element differed by 0.01 e in the median, and by about 0.3 e at most, in perchlorates, where our DFT code's match a calculation with all the electrons."}, "notes": ["Sites are numbered by element in the order of the structure's list, and are given only where an element's atoms differ by 0.05 e or more.", "A Bader charge is not an oxidation state: in a salt it's usually smaller, and in an alloy it also counts how the atoms share the space.", "Our own script averages the atoms' charges, and gives any maximum of the density on a bond between two like atoms of a non-metal or metalloid to those atoms.", "Electrons between the atoms, as in an electride, count as an atom's unless the density has a maximum there.", "The remaining notes are on the crystal's structure and ground state.", "Without a U, r²SCAN can turn an insulating oxide or halide with moments into a metal.", "r²SCAN can give a metal moments that are too large, or that the real one lacks, and can choose the wrong order."], "structure": {"cell": {"a": 15.61, "b": 7.761, "c": 8.071, "beta": 118.88}, "sites": [["Sr", "4e", 0.25, 0.25, 0], ["Sr", "4g", 0, 0.2517, 0], ["Sr", "8j", 0.12, 0.2393, 0.5001], ["Cu", "4i", 0.0649, 0, 0.7608], ["Cu", "4i", 0.1886, 0, 0.2464], ["Cu", "4i", 0.3149, 0, 0.7522], ["Cu", "4i", 0.435, 0, 0.2405], ["O", "2c", 0, 0, 0.5], ["O", "4i", 0.0643, 0, 0.2338], ["O", "4i", 0.1971, 0, 0.7661], ["O", "4i", 0.3146, 0, 0.2541], ["O", "4i", 0.4378, 0, 0.7464], ["O", "8j", 0.0674, 0.255, 0.7695], ["O", "8j", 0.1889, 0.2501, 0.2554]], "relaxed_in": "r²SCAN", "starting_structure": "a calculated one from the Materials Project"}, "values": {"mean_charges_e": {"Sr": 1.59, "Cu": 1.02, "O": -1.23}, "charges_of_unlike_sites_e": {"Cu1": 1.13, "Cu2": 0.98, "Cu3": 0.98, "Cu4": 0.99, "O1": -1.12, "O2": -1.22, "O3": -1.23, "O4": -1.25, "O5": -1.25, "O6": -1.24, "O7": -1.23}, "mean_basin_volumes_Å3": {"Sr": 15.5, "Cu": 11.5, "O": 12.5}}, "ground_state": {"method": "r²SCAN", "program": "our DFT code", "energy_above_hull_meV_per_atom": 40, "magnetic_order": "ferrimagnetic", "kind_of_order_is_decided_in_this_method": false}, "run_times": {"this_property": ["Our DFT code, r²SCAN single point with Bader charges (33 atoms, 560 k-points, spin-polarised): 11 min on 16 vCPUs (AMD EPYC)."]}}